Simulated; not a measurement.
{"formula": "Ba3In2MoO9", "space_group": "P-3m1", "property": "infrared spectrum", "method": {"name": "r²SCAN, from the harmonic vibrations at Γ and the Born charges", "program": "dft", "known_error": "In our tests of r²SCAN on 200 measured infrared and Raman lines of 41 crystals, half of the frequencies were within 1.6% and nine in ten within 7%, soft ones worst, but no intensity was compared with a measurement."}, "notes": ["By symmetry, the optical modes are 4A1g + 5Eg, seen in Raman spectra alone; 7A2u + 9Eu, seen in infrared spectra alone; and 2A1u + A2g, seen in neither.", "Only a few kinds of bond are examined in naming a mode's motion, so it may also stretch others.", "The lines are at their harmonic, transverse frequencies. Stability away from Γ wasn't calculated. Intensities are areas, averaged over directions and for a mole of the formula as it's written. A relative one has the largest as 100, and is null where symmetry forbids the line. Brackets give the direction of the field that is absorbed. Only the main shares of the kinetic energy are given.", "The remaining notes are on the crystal's structure and ground state.", "The gap in r²SCAN is typically 20 to 30% too narrow, by our tests."], "caution": "Some of these results are doubtful; see the notes after them.", "structure": {"cell": {"a": 5.888, "c": 7.204}, "sites": [["Ba", "1a", 0, 0, 0], ["Ba", "2d", "1/3", "2/3", 0.3145], ["In", "2d", "1/3", "2/3", 0.8326], ["Mo", "1b", 0, 0, 0.5], ["O", "3e", 0.5, 0, 0], ["O", "6i", 0.1552, 0.8448, 0.6521]], "relaxed_in": "r²SCAN", "starting_structure": "a calculated one from the Materials Project"}, "values": {"infrared_active_lines": 16, "strongest_line_cm-1": 157, "its_intensity_km_per_mol": 3009, "total_intensity_km_per_mol": 16987, "highest_polar_longitudinal_frequency_cm-1": 754, "lines": [{"frequency_cm-1": 25, "symmetry": "A1u", "relative_intensity": null, "raman_active": false, "kinetic_energy": "O 100%"}, {"frequency_cm-1": 92, "symmetry": "A2u (∥ c)", "relative_intensity": 1, "raman_active": false, "kinetic_energy": "Ba 95%"}, {"frequency_cm-1": 93, "symmetry": "Eu (⊥ c)", "relative_intensity": 3, "raman_active": false, "kinetic_energy": "Ba 94%"}, {"frequency_cm-1": 95, "symmetry": "Eg", "relative_intensity": null, "raman_active": true, "kinetic_energy": "Ba 93%"}, {"frequency_cm-1": 97, "symmetry": "A1g", "relative_intensity": null, "raman_active": true, "kinetic_energy": "Ba 90%"}, {"frequency_cm-1": 111, "symmetry": "Eu (⊥ c)", "relative_intensity": 56, "raman_active": false, "kinetic_energy": "Ba 54%, O 29%"}, {"frequency_cm-1": 117, "symmetry": "A2u (∥ c)", "relative_intensity": 18, "raman_active": false, "kinetic_energy": "Ba 53%, O 21%, In 18%"}, {"frequency_cm-1": 122, "symmetry": "Eu (⊥ c)", "relative_intensity": 2, "raman_active": false, "kinetic_energy": "O 83%"}, {"frequency_cm-1": 127, "symmetry": "Eg", "relative_intensity": null, "raman_active": true, "kinetic_energy": "O 93%"}, {"frequency_cm-1": 129, "symmetry": "A2g", "relative_intensity": null, "raman_active": false, "kinetic_energy": "O 100%"}, {"frequency_cm-1": 157, "symmetry": "Eu (⊥ c)", "relative_intensity": 100, "raman_active": false, "kinetic_energy": "O 49%, In 47%"}, {"frequency_cm-1": 194, "symmetry": "A2u (∥ c)", "relative_intensity": 42, "raman_active": false, "kinetic_energy": "In 51%, O 38%"}, {"frequency_cm-1": 214, "symmetry": "Eu (⊥ c)", "relative_intensity": 13, "raman_active": false, "kinetic_energy": "O 96%"}, {"frequency_cm-1": 216, "symmetry": "Eg", "relative_intensity": null, "raman_active": true, "kinetic_energy": "In 93%"}, {"frequency_cm-1": 228, "symmetry": "A1g", "relative_intensity": null, "raman_active": true, "kinetic_energy": "In 89%"}, {"frequency_cm-1": 233, "symmetry": "A1u", "relative_intensity": null, "raman_active": false, "kinetic_energy": "O 100%"}, {"frequency_cm-1": 272, "symmetry": "A2u (∥ c)", "relative_intensity": 49, "raman_active": false, "kinetic_energy": "O 56%, Mo 42%"}, {"frequency_cm-1": 279, "symmetry": "Eu (⊥ c)", "relative_intensity": 21, "raman_active": false, "kinetic_energy": "O 86%"}, {"frequency_cm-1": 339, "symmetry": "Eu (⊥ c)", "relative_intensity": 55, "raman_active": false, "kinetic_energy": "Mo 50%, O 46%"}, {"frequency_cm-1": 390, "symmetry": "A2u (∥ c)", "relative_intensity": 2, "raman_active": false, "kinetic_energy": "O 79%, Mo 19%"}, {"frequency_cm-1": 404, "symmetry": "Eg", "relative_intensity": null, "raman_active": true, "kinetic_energy": "O 100%"}, {"frequency_cm-1": 417, "symmetry": "A1g", "relative_intensity": null, "raman_active": true, "kinetic_energy": "O 99%"}, {"frequency_cm-1": 494, "symmetry": "Eu (⊥ c)", "relative_intensity": 43, "raman_active": false, "kinetic_energy": "O 95%", "motion": "stretches Mo–O"}, {"frequency_cm-1": 535, "symmetry": "Eg", "relative_intensity": null, "raman_active": true, "kinetic_energy": "O 100%", "motion": "stretches Mo–O"}, {"frequency_cm-1": 581, "symmetry": "A2u (∥ c)", "relative_intensity": 74, "raman_active": false, "kinetic_energy": "O 93%", "motion": "stretches Mo–O"}, {"frequency_cm-1": 610, "symmetry": "Eu (⊥ c)", "relative_intensity": 86, "raman_active": false, "kinetic_energy": "O 96%"}, {"frequency_cm-1": 753, "symmetry": "A2u (∥ c)", "relative_intensity": 0, "raman_active": false, "kinetic_energy": "O 96%"}, {"frequency_cm-1": 789, "symmetry": "A1g", "relative_intensity": null, "raman_active": true, "kinetic_energy": "O 100%", "motion": "stretches Mo–O"}]}, "ground_state": {"method": "r²SCAN", "program": "dft", "energy_above_hull_meV_per_atom": 8, "magnetic_order": "none"}, "notes_on_the_results": {"notes": ["The second strongest line, at 610 cm⁻¹, is 86% as strong as the strongest, so a small error could make them change places.", "The Born charges, as means over directions and each element's atoms, are 2.77 for Ba, 3.98 for In, 7.67 for Mo and −2.66 for O. A line's dipole needn't follow from the mean Born charges, since their principal values run from −4.75 to −1.73 for O.", "The lowest vibration at Γ, at 25 cm⁻¹, is too near zero to tell whether the crystal would distort.", "The remaining notes are on the crystal's structure and ground state.", "The crystal lies 8 meV per atom above another structure of this formula, one built by analogy with a form of Ba₃In₂WO₉, in space group Immm."]}, "run_times": {"this_property": ["r²SCAN DFPT Γ-point phonons, permittivity and Born charges with their ground state (15 atoms, 100 k-points, further k-points of its own for the field's response): 65 s on 16 vCPUs (Intel Xeon)."]}}